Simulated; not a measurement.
{"formula": "Sr2V2O7", "space_group": "C2/m", "property": "point defect", "of": {"defect": "O vacancy", "site": ["O", "2c", 0, 0, 0.5]}, "method": {"name": "r²SCAN supercell at one k-point, searched from several starting structures in PBEsol, corrected for its size, and set against HSE06's band edges", "program": "VASP 6.6.1, with our DFT code for the band edges and the permittivity, and pydefect 0.10.1 for the correction", "known_error": "Seven anion vacancies' levels were 0.6 eV from measured ones on average; formation energies were 0.5 eV off for Schottky and Frenkel pairs, nearly all in halides, and a like calculation of neutral oxygen vacancies was 0.8 eV off."}, "notes": ["Only the nearest neighbours are listed, so longer bonds may be left out. In such a compound of V, HSE06's gap may be too wide as well as too narrow, and the levels' depths err with it. The edges' error also passes into the formation energies of charged states, and of those with a shallow or localised carrier.", "The remaining notes are on the crystal's structure and ground state.", "In our tests on thirteen oxides of pentavalent V, the gap in r²SCAN was from 13% narrower than the measured one to 30% wider, and more often wider."], "caution": "Some of these results are doubtful; see the notes after them.", "values": {"host_band_gap_eV": 4.89, "stable_charges": [2, 1, 0], "further_charges_may_be_stable": true, "transition_levels": [{"charges": "+2/+1", "above_valence_band_eV": 3.24, "below_conduction_band_eV": 1.65}, {"charges": "+1/0", "above_valence_band_eV": null, "below_conduction_band_eV": null}], "formation_energy_with_fermi_level_at_valence_band_top_eV": {"+2": -3.65, "+1": null, "0": 3.87}, "formation_energy_with_fermi_level_in_mid_gap_eV": null, "growth_for_these_energies": {"favours_the_defect": "most", "chemical_potentials_from_elements_at_0_K_eV": {"O": -1.48}, "in_equilibrium_with": ["solid Sr₃V₂O₈ from the Materials Project", "solid Sr₂V₃O₉ from the Materials Project"]}, "opposite_growth": {"chemical_potentials_from_elements_at_0_K_eV": {"O": -1.1}, "in_equilibrium_with": ["O₂ gas at 1000 K and 1 bar"], "adds_to_formation_energy_eV": 0.38}, "unpaired_electrons": {"+2": 0, "+1": 1, "0": 0}}, "structure": {"cell": {"a": 7.604, "b": 9.711, "c": 4.994, "beta": 101.29}, "sites": [["Sr", "4g", 0, 0.3012, 0], ["V", "4i", 0.2186, 0, 0.4168], ["O", "2c", 0, 0, 0.5], ["O", "4i", 0.3717, 0, 0.7096], ["O", "8j", 0.2408, 0.143, 0.2331]], "relaxed_in": "r²SCAN", "starting_structure": "a calculated one from the Alexandria database"}, "ground_state": {"method": "r²SCAN", "program": "our DFT code", "energy_above_hull_meV_per_atom": 26, "magnetic_order": "none"}, "notes_on_the_results": {"notes": ["Charges from +2 to 0 were calculated, in a supercell of 55 atoms whose images lie 9.7 Å apart. There, at one mean-value k-point, away from Γ, VASP relaxed ten defect structures with PBEsol, and then, with r²SCAN, the best at each charge that the defect held. A relaxation stops, often at its first step in the second functional, once it is predicted to gain under 4 meV more in the first or 8 meV in the second, and that gain is counted. One that runs out of steps may have up to 50 meV left. The size correction (after Kumagai and Oba) uses a static permittivity of 7.9 to 9.2 by axis. Of the two sites on which it settled, it is on the one that is lowest at a charge of +2, by 1.34 eV in PBEsol. Its other charges were started only there, and on another site its levels may differ.", "Aligned by the mean electrostatic potential, HSE06's valence-band top lies 0.70 eV below r²SCAN's, and its conduction-band bottom 0.53 eV above r²SCAN's, whose gap is 3.66 eV with the supercell's settings. Unless it is said below, a deep level stays put while those edges move, so its depth changes by that edge's shift.", "It isn't clear whether one of its orbitals shifts with a band edge from r²SCAN to HSE06, which leaves its donor level unsettled.", "At a charge of +2, one V atom nearby moves 1.0 Å away from the site, and then has 4 O at 1.68 to 1.86 Å, while one other V atom moves 1.0 Å away from the site. At a charge of +1, with one unpaired electron and 72% of the atoms' spin on two V, one V atom nearby moves 1.0 Å away from the site, and then has 4 O at 1.69 to 1.84 Å, while one other V atom moves 1.0 Å away from the site. At a charge of 0, its 2 nearest V (at first 1.79 Å away) move about 0.2 Å inwards.", "At a charge of +1 the defect can capture a hole from the valence-band top, which frees 3.24 eV. Its luminescence isn't settled, since the defect has no clear centre, which the size correction needs for a change of charge with the atoms held, so these numbers are only for information. The atoms then move, and give 0.30 eV to phonons, so the emission peaks at 2.94 eV. Of that relaxation, 0.05 eV is the correction for the cell's size, mostly for the ions' polarisation beyond it. The motion and its forces are only those within the cell. By the forces that set off that motion, the phonons' mean energy is 92 meV, and so the Huang–Rhys factor is 3.3. That makes the band 0.39 eV wide at half its height in the cold, and 0.41 eV at 300 K. The two states' parabolas cross 7.1 eV up, which is the classical barrier to capture without light. Any error in HSE06's gap passes into these energies. Stiff modes rule the phonons' mean energy, so the Huang–Rhys factor is a lower bound. The hole is taken from its band's edge, though by this method it first traps itself in this crystal, by 0.58 eV, which would lower the zero-phonon line by as much. In our tests in GaN, this method's emission peaks were 0.15 to 0.9 eV too low.", "It didn't settle on every site, so a lower one may have been missed. No run was made at a negative charge, since the search stops where PBEsol shows no level of the defect's own for more electrons, so such a state isn't ruled out.", "Where this defect's charge is +2 or +1, an atom has left its site, or a carrier lies some way off, so the defect has no clear centre. The size correction's point charge is then put at whichever of several places, among the defect's parts, makes the correction largest. One point charge describes so extended a defect only roughly, so those energies and their levels are less sure.", "O₂ is taken as no richer than at 1000 K and 1 bar, and all else is at 0 K. With the Fermi level near enough to the valence-band top its energy is below zero, so it would form until it had pushed the Fermi level back.", "At one or more charges, the potentials at the distant atoms, on which the correction for the supercell's size is aligned, disagree among themselves. So that correction is unusually uncertain there, and the values that it's likeliest to spoil aren't given.", "The remaining notes are on the crystal's structure and ground state.", "The crystal lies 26 meV per atom above another structure of this formula, in space group P4_1."]}, "run_times": {"this_property": ["Our DFT code, r²SCAN single point (11 atoms, 48 k-points): 9 s on 4 vCPUs (AMD EPYC).", "Our DFT code, HSE06 single point with band energies (11 atoms, 36 k-points, bands at 4 k-points): 41 s on 16 vCPUs (AMD EPYC).", "Our DFT code, r²SCAN single point with band energies (11 atoms, 135 k-points, bands at 4 k-points): 10 s on 4 vCPUs (AMD EPYC).", "Our DFT code, r²SCAN DFPT Γ-point phonons, permittivity and Born charges with their ground state (11 atoms, 48 k-points, further k-points of its own for the field's response): 23 s on 16 vCPUs (AMD EPYC).", "pydefect, finite-size charge corrections, 13 runs: 2 to 3 s each on 4 vCPUs, summing to 30 s.", "Its runs, timed or not, include those on the perfect crystal, and any on an element, but not those behind its hull of competing phases."]}}